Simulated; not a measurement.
{"formula": "MgNi6Sn", "space_group": "P-6m2", "property": "orbital make-up of the electronic states", "method": {"name": "r²SCAN, with Löwdin's projections of the states", "program": "our DFT code", "known_error": "In our tests on 61 crystals, our DFT code and VASP agreed within 0.05 eV on a centre and 1 point on a share nine times in ten, but another choice of orbitals often changes a share by 10 to 60% of itself, and typically moves a centre by 0.1 eV, or by 0.3 for an early metal's d and 0.7 for a metal's p."}, "notes": ["Our DFT code projects the states on free atoms' orbitals, made orthogonal by Löwdin's method, and our own script averages over energy, so counts and shares are approximate.", "A shell's centre is the mean energy of the middle 80% of its filled states, over all its element's atoms, and its marks are the means around their 10% and 90% points. Its count includes its share of the bonds, so a formally empty shell has one too.", "Energies are from the Fermi level, and states are counted down to −12 eV, or −17 for Sn 5s and Sn 5p. A shell may have gaps between its marks, so its centre is a mean and needn't be a level. Weight in a distant band can pull a mark far out, and the centre too.", "Densities of states are of both spins, and are converged to about 5%, except beside narrow peaks and in dips. Those at the Fermi level are averaged over about 0.1 eV, so beside a steep edge they take in its tail.", "The rest of the states lies in shells that aren't named, such as most elements' outer s, or in no orbital, as between the atoms. Most metals' empty p shells aren't projected on, so their neighbours' counts and shares take in part of that weight.", "These states are calculated without spin–orbit coupling, which would split Sn 5p."], "caution": "The crystal's structure or ground state is in some doubt; see the notes after the results.", "values": {"filled_shells": {"Ni 3d": {"electrons_per_atom": 8.9, "centre_eV": -1.81, "lower_mark_eV": -3.5, "upper_mark_eV": -0.6}, "Sn 5s": {"electrons_per_atom": 1.4, "centre_eV": -8.69, "lower_mark_eV": -10.3, "upper_mark_eV": -3.5}, "Sn 5p": {"electrons_per_atom": 3.2, "centre_eV": -4.49, "lower_mark_eV": -6.7, "upper_mark_eV": -1.8}}, "states_at_the_fermi_level_per_eV_per_atom": 0.7, "mean_states_per_eV_per_atom_in_ranges_from_the_fermi_level": {"−1.5 to 0 eV": 2.1, "−0.3 to 0 eV": 0.97, "0 to 0.3 eV": 0.52, "0 to 1.5 eV": 0.44}, "shares_at_the_fermi_level_percent": {"Ni 3d": 84, "Sn 5p": 3, "Sn 5s": 1, "the rest": 12}, "states_at_the_fermi_level_per_eV_per_atom_of_its_element": {"Ni 3d": 0.79, "Sn 5s": 0.033, "Sn 5p": 0.19}}, "structure": {"cell": {"a": 5.221, "c": 4.147}, "sites": [["Mg", "1a", 0, 0, 0], ["Ni", "3j", 0.5096, 0.4904, 0], ["Ni", "3k", 0.826, 0.174, 0.5], ["Sn", "1d", "1/3", "2/3", 0.5]], "relaxed_in": "r²SCAN", "starting_structure": "a calculated one from the Alexandria database"}, "ground_state": {"method": "r²SCAN", "program": "our DFT code", "energy_above_hull_meV_per_atom": 47, "magnetic_order": "antiferromagnetic", "kind_of_order_is_decided_in_this_method": false}, "notes_on_the_results": {"notes": ["Within 1.5 eV of the Fermi level the density of states, per eV and atom and averaged over about 0.1 eV, is highest (3.16) at −1.10 eV. It stays above half of that from −1.98 to −0.53 eV, which reaches beyond those 1.5 eV. Within 1.5 eV of the Fermi level it is lowest (0.30) at +1.40 eV.", "The remaining notes are on the crystal's structure and ground state.", "The magnetic order is undecided, since the lowest states are too close to rank with confidence. DFT often gives a metal weak moments that the real one lacks, so this one's may not be real.", "In its magnetic order, a distortion strains the crystal by up to 0.4% and shifts atoms by up to 0.02 Å, which is averaged out in the structure that is given."]}, "run_times": {"this_property": ["Our DFT code, r²SCAN single point with density of states (16 atoms, 252 k-points, 1,664-point k-mesh for the density of states, spin-polarised): 2.4 min on 16 vCPUs (AMD EPYC)."]}}